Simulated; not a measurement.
{"formula": "Rb3Ca2PbBr9", "space_group": "P-3m1", "property": "spin–orbit splittings at the band edges", "method": {"name": "r²SCAN with spin–orbit coupling", "program": "dft", "known_error": "In our tests on 11 semiconductors with no atom heavier than tellurium, r²SCAN's split-off energies were typically 5% under the measured ones (in Carrier and Wei, arXiv:cond-mat/0403409), while its gaps are usually too narrow, and its spin splittings have had only one test against measurement (Sakano et al., arXiv:1205.3005)."}, "notes": ["The bands, and so the gap, were made self-consistent with spin–orbit coupling, with no atom moved.", "The crystal has an inversion, which with time reversal keeps every level twofold, so no band's spins are split.", "The remaining notes are on the crystal's structure and ground state.", "Without spin–orbit coupling, the gap in r²SCAN+rVV10 of a halide of Tl or Pb is typically about 10% too narrow.", "With spin–orbit coupling a gap in r²SCAN+rVV10 is usually too narrow, so it needn't be nearer the real one than the gap without."], "values": {"r²SCAN_gap_without_the_coupling_eV": 4.45, "r²SCAN_gap_with_the_coupling_eV": 3.64, "valence_top_at": "K", "conduction_bottom_at": "A", "valence_spin_splitting_meV": 0, "valence_spin_splitting_coefficient_α_eV_Å": 0, "conduction_spin_splitting_meV": 0, "conduction_spin_splitting_coefficient_α_eV_Å": 0}, "structure": {"cell": {"a": 8.078, "c": 9.913}, "sites": [["Rb", "1a", 0, 0, 0], ["Rb", "2d", "1/3", "2/3", 0.3334], ["Ca", "2d", "1/3", "2/3", 0.8405], ["Pb", "1b", 0, 0, 0.5], ["Br", "3e", 0.5, 0, 0], ["Br", "6i", 0.1704, 0.8296, 0.6731]], "relaxed_in": "r²SCAN+rVV10", "starting_structure": "a calculated one from the Alexandria database"}, "ground_state": {"method": "r²SCAN+rVV10", "program": "dft", "energy_above_hull_meV_per_atom": 63, "magnetic_order": "none"}, "notes_on_the_results": {"notes": ["Without the coupling, the conduction edge at A has three levels within 279 meV. With it, the second pair of levels there lies 1.11 eV higher than the first, and the third 1.36 eV higher. The closest fit to one threefold level has a split-off energy of 1.21 eV. That doesn't count as a value, since without the coupling another level lies 727 meV higher, and the coupling here may be strong enough to mingle the two.", "Without the coupling, the valence edge isn't a threefold level that lies clear of the other bands, so it gets no split-off energy."]}, "run_times": {"this_property": ["r²SCAN single point, 2 runs (15 atoms): 12 s (18 k-points) and 21 s (100 k-points) on 4 vCPUs (Intel Xeon).", "r²SCAN single point with band energies, 2 runs (15 atoms, 18 k-points): 10 s (bands at 34 k-points) and 18 s (bands at 50 k-points) on 16 vCPUs (Intel Xeon).", "r²SCAN+SOC single point with band energies (15 atoms, 18 k-points, with a search for the band edges over many further k-points): 24 s on 16 vCPUs (Intel Xeon).", "Together these used 16 vCPU-minutes."]}}